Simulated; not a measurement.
{"material": "amorphous Ta₁O₁.₈₂N₀.₄₅ on InP", "family": "amorphous insulators on silicon, germanium and other cubic channels", "design": {"channel": "InP", "host": "Ta", "guest": null, "share": 0.3, "nitrogen": 0.2}, "what": "one periodic stack of amorphous Ta₁O₁.₈₂N₀.₄₅ and InP(001), with two interfaces", "formula": "In48Ta42N22O84P40", "method": "A stack is periodic, with two abrupt interfaces on InP(001), and has no native oxide, interlayer, hydrogen or fixed charge. Both of the channel's faces end in In. The insulator has just enough extra anions to take the electrons of the faces' cut bonds. The insulator was melted and quenched between the faces by the learned potential PET-MAD, with every mass set to 25 u, under restraints that keep the channel whole, its back bonds free of anions, the anions apart and the film unpolarised. Then r²SCAN relaxed it for up to about eight steps at one k-point, with the channel's inner planes held, and lined up the two sides by the potentials at their atoms. The insulator's edges are medians over 6 cells of the glass alone, which PET-MAD quenched and r²SCAN relaxed. They are from PBE0 with 1/ε∞ of exact exchange, in one snapshot of PET-MAD's zero-point and 300 K vibrations. The channel's edges are HSE06's at r²SCAN's lattice, with the valence edge raised as spin–orbit coupling raises r²SCAN's. The code is our DFT code, but for the channel's lattice and spin–orbit shift and the glass's ε∞, which are VASP's.", "check_against_measurements": {"summary": "This method failed its check, against internal photoemission from one group on 12 channels and photoemission from seven groups on silicon. Between channels, a change in the insulator's conduction edge over the channel's valence edge was 0.68 eV off (root mean square), where 0.5 was allowed and predicting no change gives 0.70. A change of insulator was 0.69 eV off for electrons, against 0.64, and 0.87 for holes, against 0.92. Without silica, both were about twice as far off as predicting no change. Against internal photoemission, the conduction edges of insulators other than silica lay 0.5 eV too low on silicon, on average, and 0.5 eV too high on germanium. Barriers for holes were 0.7 eV too high on average, and Al₂O₃'s and HfO₂'s on silicon 0.9 to 2.3 eV too high. Nine of the alloy channels weren't compared, SiGe among them. The channel's gap, which the barrier for electrons subtracts, is unchecked, as are the density, the permittivity and the bonds.", "properties": {}}, "caveats": ["The potential feels no long-range field, and it sets where the ions near the interface end up, and so the interface's dipole. Melting eight pairs again in r²SCAN moved their mean barriers by up to 0.7 eV, and the standard errors leave that out.", "A stack has a gap if r²SCAN gives it over 0.3 eV at its one k-point. The others are averaged in, and the mean is unsound if they are the majority.", "By our own rule, a cell is partly crystallised if its cations' strongest Bragg peak is over half a perfect crystal's. Glassy ones have 0.15 to 0.4 of it, and some lie between.", "The hybrid's gaps of these glasses can miss those of real films by about 2 eV either way. Silica's is 9.9 eV against a measured 8.9 (Afanas'ev and Stesmans, 2000)."], "this_stack": {"electron_barrier_ev": 1.412, "hole_barrier_ev": 1.436, "r2scan_gap_at_one_k_point_ev": 1.723}, "mean_of_all_stacks": {"electron_barrier_ev": 1.53, "hole_barrier_ev": 1.316, "percent_with_a_gap": 100.0}, "partly_crystallised": false, "strongest_bragg_peak_of_the_cations": 0.187, "mean_atom_of_the_channel_faces": {"bonds_to_insulator_anions": 2.5, "bonds_to_insulator_cations": 0.062, "bonds_along_the_face": 0.0, "share_with_under_four_bonds": 0.0}, "largest_force_left_ev_angstrom": 0.226, "quench_ps": 13.8, "structure_from_learned_potential": {"lattice_angstrom": [[11.81, 0.0, 0.0], [0.0, 11.81, 0.0], [0.0, 0.0, 33.706]], "sites_fractional": [["In", 0.0191, 0.0215, 0.4395], ["In", 0.2503, 0.2545, 0.4397], ["In", 0.9969, 0.5019, 0.4316], ["In", 0.2346, 0.7526, 0.4444], ["In", 0.5231, 0.0247, 0.4298], ["In", 0.7546, 0.2578, 0.4387], ["In", 0.4801, 0.4962, 0.4367], ["In", 0.7608, 0.7793, 0.4545], ["P", 0.136, 0.3829, 0.3915], ["P", 0.3723, 0.1314, 0.3921], ["P", 0.1221, 0.8741, 0.3955], ["P", 0.3742, 0.6417, 0.3964], ["P", 0.6207, 0.377, 0.396], ["P", 0.8778, 0.1296, 0.3931], ["P", 0.6409, 0.8782, 0.395], ["P", 0.8648, 0.6423, 0.4], ["In", 0.0046, 0.2541, 0.3507], ["In", 0.2491, 0.9983, 0.3505], ["In", 0.9971, 0.7495, 0.3514], ["In", 0.2584, 0.5107, 0.3501], ["In", 0.5016, 0.2522, 0.3493], ["In", 0.7558, 0.0047, 0.3499], ["In", 0.5074, 0.7577, 0.3518], ["In", 0.7504, 0.5053, 0.3525], ["P", 0.125, 0.125, 0.3066], ["P", 0.375, 0.375, 0.3066], ["P", 0.125, 0.625, 0.3066], ["P", 0.375, 0.875, 0.3066], ["P", 0.625, 0.125, 0.3066], ["P", 0.875, 0.375, 0.3066], ["P", 0.625, 0.625, 0.3066], ["P", 0.875, 0.875, 0.3066], ["In", 0.0, 0.0, 0.2628], ["In", 0.25, 0.25, 0.2628], ["In", 0.0, 0.5, 0.2628], ["In", 0.25, 0.75, 0.2628], ["In", 0.5, 0.0, 0.2628], ["In", 0.75, 0.25, 0.2628], ["In", 0.5, 0.5, 0.2628], ["In", 0.75, 0.75, 0.2628], ["P", 0.125, 0.375, 0.219], ["P", 0.375, 0.125, 0.219], ["P", 0.125, 0.875, 0.219], ["P", 0.375, 0.625, 0.219], ["P", 0.625, 0.375, 0.219], ["P", 0.875, 0.125, 0.219], ["P", 0.625, 0.875, 0.219], ["P", 0.875, 0.625, 0.219], ["In", 0.0, 0.25, 0.1752], ["In", 0.25, 0.0, 0.1752], ["In", 0.0, 0.75, 0.1752], ["In", 0.25, 0.5, 0.1752], ["In", 0.5, 0.25, 0.1752], ["In", 0.75, 0.0, 0.1752], ["In", 0.5, 0.75, 0.1752], ["In", 0.75, 0.5, 0.1752], ["P", 0.125, 0.125, 0.1314], ["P", 0.375, 0.375, 0.1314], ["P", 0.125, 0.625, 0.1314], ["P", 0.375, 0.875, 0.1314], ["P", 0.625, 0.125, 0.1314], ["P", 0.875, 0.375, 0.1314], ["P", 0.625, 0.625, 0.1314], ["P", 0.875, 0.875, 0.1314], ["In", 0.0005, 0.9982, 0.0858], ["In", 0.2438, 0.2558, 0.0885], ["In", 0.0045, 0.496, 0.088], ["In", 0.2559, 0.7436, 0.0885], ["In", 0.5028, 0.998, 0.088], ["In", 0.7605, 0.2421, 0.0869], ["In", 0.502, 0.4982, 0.0894], ["In", 0.7457, 0.7573, 0.088], ["P", 0.1179, 0.3685, 0.0409], ["P", 0.3734, 0.1291, 0.0483], ["P", 0.1227, 0.8597, 0.0464], ["P", 0.3888, 0.6267, 0.0456], ["P", 0.6293, 0.3711, 0.0491], ["P", 0.8805, 0.1212, 0.0365], ["P", 0.627, 0.8794, 0.0405], ["P", 0.8811, 0.6346, 0.0481], ["In", 0.0274, 0.2109, 0.9864], ["In", 0.2631, 0.9795, 0.0107], ["In", 0.0138, 0.7223, 0.996], ["In", 0.2604, 0.4945, 0.0057], ["In", 0.5061, 0.2479, 0.0056], ["In", 0.7226, 0.026, 0.9937], ["In", 0.5117, 0.746, 0.9945], ["In", 0.7572, 0.5044, 0.0106], ["O", 0.0852, 0.6587, 0.9044], ["Ta", 0.8547, 0.0794, 0.8921], ["O", 0.5707, 0.2726, 0.5389], ["Ta", 0.1485, 0.0931, 0.8429], ["O", 0.5813, 0.5051, 0.4861], ["O", 0.375, 0.2314, 0.4841], ["N", 0.5051, 0.5404, 0.8891], ["O", 0.3602, 0.0543, 0.9606], ["O", 0.5475, 0.361, 0.8336], ["O", 0.6277, 0.1054, 0.6099], ["O", 0.8306, 0.7243, 0.9033], ["Ta", 0.9281, 0.5853, 0.9047], ["Ta", 0.2019, 0.3616, 0.7894], ["O", 0.2109, 0.8275, 0.9263], ["O", 0.0374, 0.1506, 0.6964], ["O", 0.6603, 0.196, 0.7866], ["N", 0.9749, 0.3943, 0.6721], ["O", 0.3037, 0.3906, 0.8737], ["O", 0.8975, 0.208, 0.9288], ["N", 0.2982, 0.7907, 0.5027], ["Ta", 0.12, 0.0085, 0.7006], ["Ta", 0.3087, 0.1088, 0.6015], ["Ta", 0.0084, 0.3031, 0.7135], ["Ta", 0.7768, 0.3304, 0.928], ["O", 0.4015, 0.6281, 0.9523], ["O", 0.1776, 0.6609, 0.9821], ["O", 0.0469, 0.999, 0.8104], ["N", 0.1427, 0.7667, 0.8175], ["Ta", 0.0439, 0.8074, 0.6151], ["Ta", 0.0917, 0.9475, 0.928], ["O", 0.9913, 0.9361, 0.7248], ["O", 0.8504, 0.1844, 0.4893], ["Ta", 0.212, 0.5101, 0.4981], ["O", 0.8211, 0.6365, 0.6236], ["O", 0.6655, 0.3266, 0.6109], ["O", 0.0183, 0.1921, 0.5427], ["Ta", 0.0708, 0.8648, 0.7819], ["Ta", 0.5531, 0.1369, 0.9137], ["Ta", 0.1217, 0.6322, 0.8457], ["O", 0.8242, 0.3677, 0.9783], ["N", 0.5904, 0.3744, 0.7408], ["O", 0.9028, 0.3693, 0.4584], ["O", 0.5632, 0.1033, 0.8517], ["O", 0.8773, 0.3338, 0.7462], ["O", 0.7399, 0.8403, 0.7168], ["O", 0.6732, 0.593, 0.5674], ["O", 0.9351, 0.5956, 0.9594], ["Ta", 0.32, 0.7315, 0.5636], ["O", 0.7856, 0.9757, 0.9351], ["Ta", 0.3352, 0.0367, 0.7615], ["O", 0.1543, 0.4955, 0.8153], ["O", 0.2591, 0.0891, 0.7148], ["Ta", 0.2506, 0.6654, 0.9309], ["O", 0.9668, 0.7347, 0.573], ["N", 0.1757, 0.2826, 0.9556], ["O", 0.8962, 0.6392, 0.702], ["O", 0.6586, 0.957, 0.7831], ["Ta", 0.7185, 0.8337, 0.905], ["O", 0.033, 0.4403, 0.8987], ["O", 0.5036, 0.8387, 0.6922], ["Ta", 0.4172, 0.449, 0.8406], ["Ta", 0.8892, 0.798, 0.7113], ["O", 0.0505, 0.6466, 0.6397], ["N", 0.3651, 0.3717, 0.7914], ["O", 0.6259, 0.7976, 0.9464], ["O", 0.1307, 0.6097, 0.464], ["O", 0.4875, 0.7064, 0.5432], ["O", 0.5772, 0.8892, 0.6146], ["O", 0.1452, 0.1524, 0.6162], ["O", 0.2313, 0.4968, 0.9413], ["N", 0.1453, 0.227, 0.8103], ["O", 0.7615, 0.8329, 0.5845], ["Ta", 0.4973, 0.8559, 0.5117], ["N", 0.6192, 0.9652, 0.5288], ["Ta", 0.2596, 0.1534, 0.931], ["O", 0.4408, 0.9254, 0.7591], ["O", 0.2689, 0.5829, 0.5452], ["O", 0.1341, 0.9155, 0.6585], ["O", 0.4351, 0.6011, 0.8183], ["O", 0.1925, 0.9189, 0.7478], ["Ta", 0.8081, 0.6927, 0.569], ["O", 0.1406, 0.9592, 0.4819], ["O", 0.2205, 0.0413, 0.5567], ["O", 0.8836, 0.4419, 0.6063], ["Ta", 0.5389, 0.2264, 0.5923], ["N", 0.8159, 0.0519, 0.556], ["O", 0.898, 0.1963, 0.619], ["O", 0.6266, 0.7598, 0.8636], ["N", 0.1346, 0.0616, 0.9661], ["O", 0.4002, 0.2443, 0.6207], ["O", 0.3266, 0.448, 0.4668], ["O", 0.1856, 0.7847, 0.5876], ["O", 0.4221, 0.4001, 0.9787], ["Ta", 0.4888, 0.1551, 0.5085], ["O", 0.4142, 0.2155, 0.9147], ["O", 0.0064, 0.9574, 0.5944], ["O", 0.8168, 0.4599, 0.9001], ["Ta", 0.4904, 0.6799, 0.8628], ["Ta", 0.0089, 0.116, 0.5902], ["Ta", 0.4473, 0.8632, 0.6408], ["Ta", 0.5137, 0.4957, 0.9467], ["O", 0.8321, 0.1328, 0.8394], ["O", 0.3832, 0.8873, 0.5583], ["N", 0.0921, 0.1833, 0.4585], ["N", 0.5824, 0.7631, 0.477], ["O", 0.7502, 0.2366, 0.6836], ["N", 0.6293, 0.1313, 0.4708], ["N", 0.7773, 0.6885, 0.5103], ["O", 0.5797, 0.7267, 0.7687], ["Ta", 0.686, 0.0705, 0.8206], ["Ta", 0.2691, 0.9557, 0.512], ["O", 0.9475, 0.7724, 0.7655], ["N", 0.1069, 0.3967, 0.5057], ["N", 0.5999, 0.1374, 0.9684], ["O", 0.4335, 0.1609, 0.7637], ["O", 0.515, 0.9781, 0.9102], ["O", 0.9942, 0.8562, 0.9558], ["Ta", 0.6187, 0.63, 0.5162], ["O", 0.9636, 0.6097, 0.8475], ["O", 0.2691, 0.6167, 0.8753], ["N", 0.4166, 0.9939, 0.4853], ["O", 0.9299, 0.8294, 0.6583], ["N", 0.4347, 0.1179, 0.5617], ["O", 0.6137, 0.5785, 0.9784], ["Ta", 0.9273, 0.5567, 0.6533], ["Ta", 0.5252, 0.2895, 0.7805], ["Ta", 0.589, 0.8529, 0.7435], ["O", 0.7469, 0.959, 0.8652], ["O", 0.2762, 0.035, 0.8137], ["Ta", 0.3671, 0.9216, 0.9225], ["O", 0.4021, 0.7849, 0.8917], ["Ta", 0.7366, 0.3548, 0.7177], ["O", 0.3768, 0.853, 0.9747], ["Ta", 0.0049, 0.2725, 0.492], ["Ta", 0.1712, 0.3781, 0.9092], ["O", 0.7051, 0.1974, 0.8995], ["O", 0.8442, 0.9417, 0.4713], ["Ta", 0.7649, 0.0513, 0.5015], ["O", 0.3858, 0.7296, 0.6169], ["Ta", 0.81, 0.3289, 0.6329], ["O", 0.1401, 0.3661, 0.7373], ["N", 0.2475, 0.017, 0.8944], ["N", 0.0085, 0.0296, 0.8865], ["Ta", 0.6881, 0.9774, 0.5799], ["N", 0.3571, 0.9971, 0.6358], ["O", 0.7634, 0.4548, 0.6759], ["O", 0.62, 0.375, 0.9368], ["O", 0.1706, 0.2164, 0.8846]]}, "structure_after_r2scan": {"lattice_angstrom": [[11.81, 0.0, 0.0], [0.0, 11.81, 0.0], [0.0, 0.0, 33.706]], "sites_fractional": [["In", 0.0269, 0.0213, 0.4396], ["In", 0.2543, 0.2529, 0.4407], ["In", 0.9906, 0.4891, 0.4323], ["In", 0.2346, 0.746, 0.4435], ["In", 0.5183, 0.0206, 0.4302], ["In", 0.7524, 0.2479, 0.4402], ["In", 0.4732, 0.4836, 0.4343], ["In", 0.7517, 0.7631, 0.4527], ["P", 0.132, 0.3762, 0.3915], ["P", 0.3716, 0.1306, 0.3921], ["P", 0.1241, 0.8726, 0.3958], ["P", 0.3718, 0.6358, 0.3959], ["P", 0.622, 0.3717, 0.3958], ["P", 0.8766, 0.1226, 0.394], ["P", 0.6357, 0.8737, 0.3949], ["P", 0.865, 0.6348, 0.3995], ["In", 0.0005, 0.2498, 0.351], ["In", 0.2492, 0.9979, 0.3503], ["In", 0.996, 0.7478, 0.3518], ["In", 0.2529, 0.5058, 0.3502], ["In", 0.5011, 0.2508, 0.3491], ["In", 0.7523, 0.0008, 0.3503], ["In", 0.5044, 0.7548, 0.3516], ["In", 0.749, 0.5026, 0.3523], ["P", 0.125, 0.125, 0.3066], ["P", 0.375, 0.375, 0.3066], ["P", 0.125, 0.625, 0.3066], ["P", 0.375, 0.875, 0.3066], ["P", 0.625, 0.125, 0.3066], ["P", 0.875, 0.375, 0.3066], ["P", 0.625, 0.625, 0.3066], ["P", 0.875, 0.875, 0.3066], ["In", 0.0, 0.0, 0.2628], ["In", 0.25, 0.25, 0.2628], ["In", 0.0, 0.5, 0.2628], ["In", 0.25, 0.75, 0.2628], ["In", 0.5, 0.0, 0.2628], ["In", 0.75, 0.25, 0.2628], ["In", 0.5, 0.5, 0.2628], ["In", 0.75, 0.75, 0.2628], ["P", 0.125, 0.375, 0.219], ["P", 0.375, 0.125, 0.219], ["P", 0.125, 0.875, 0.219], ["P", 0.375, 0.625, 0.219], ["P", 0.625, 0.375, 0.219], ["P", 0.875, 0.125, 0.219], ["P", 0.625, 0.875, 0.219], ["P", 0.875, 0.625, 0.219], ["In", 0.0, 0.25, 0.1752], ["In", 0.25, 0.0, 0.1752], ["In", 0.0, 0.75, 0.1752], ["In", 0.25, 0.5, 0.1752], ["In", 0.5, 0.25, 0.1752], ["In", 0.75, 0.0, 0.1752], ["In", 0.5, 0.75, 0.1752], ["In", 0.75, 0.5, 0.1752], ["P", 0.125, 0.125, 0.1314], ["P", 0.375, 0.375, 0.1314], ["P", 0.125, 0.625, 0.1314], ["P", 0.375, 0.875, 0.1314], ["P", 0.625, 0.125, 0.1314], ["P", 0.875, 0.375, 0.1314], ["P", 0.625, 0.625, 0.1314], ["P", 0.875, 0.875, 0.1314], ["In", 0.9981, 0.9974, 0.0846], ["In", 0.2446, 0.2559, 0.0888], ["In", 0.001, 0.498, 0.0874], ["In", 0.2541, 0.7449, 0.0878], ["In", 0.5039, 0.9966, 0.0878], ["In", 0.7598, 0.2416, 0.0862], ["In", 0.4998, 0.4994, 0.0887], ["In", 0.7464, 0.7566, 0.0869], ["P", 0.1197, 0.3702, 0.0405], ["P", 0.3722, 0.1276, 0.0482], ["P", 0.1172, 0.8553, 0.0446], ["P", 0.38, 0.6212, 0.0439], ["P", 0.6235, 0.3671, 0.048], ["P", 0.8747, 0.12, 0.0342], ["P", 0.6237, 0.8771, 0.0393], ["P", 0.8754, 0.6291, 0.0447], ["In", 0.0339, 0.2172, 0.9911], ["In", 0.2566, 0.9822, 0.011], ["In", 0.0094, 0.7167, 0.9928], ["In", 0.2562, 0.4904, 0.999], ["In", 0.5018, 0.2432, 0.0035], ["In", 0.7139, 0.0221, 0.9902], ["In", 0.5019, 0.741, 0.9945], ["In", 0.7472, 0.4982, 0.0076], ["O", 0.0847, 0.6551, 0.8983], ["Ta", 0.8405, 0.0701, 0.8894], ["O", 0.5849, 0.2458, 0.5416], ["Ta", 0.1375, 0.0824, 0.8409], ["O", 0.5629, 0.4863, 0.4863], ["O", 0.3806, 0.2239, 0.4861], ["N", 0.4766, 0.524, 0.8854], ["O", 0.3515, 0.0601, 0.9589], ["O", 0.5477, 0.3461, 0.8258], ["O", 0.6248, 0.0741, 0.6112], ["O", 0.8072, 0.7138, 0.8988], ["Ta", 0.9158, 0.5825, 0.8992], ["Ta", 0.1976, 0.3529, 0.7909], ["O", 0.1954, 0.8269, 0.9308], ["O", 0.0355, 0.1314, 0.7021], ["O", 0.6547, 0.1779, 0.7827], ["N", 0.9717, 0.3677, 0.673], ["O", 0.2726, 0.3851, 0.8571], ["O", 0.8772, 0.2061, 0.9202], ["N", 0.2986, 0.7854, 0.5015], ["Ta", 0.1258, 0.9951, 0.6941], ["Ta", 0.3229, 0.093, 0.6083], ["Ta", 0.0054, 0.2848, 0.7172], ["Ta", 0.7608, 0.3272, 0.9221], ["O", 0.3903, 0.6215, 0.952], ["O", 0.1694, 0.6444, 0.9768], ["O", 0.0323, 0.9917, 0.8085], ["N", 0.13, 0.7578, 0.8066], ["Ta", 0.0353, 0.7844, 0.6142], ["Ta", 0.0789, 0.9496, 0.9291], ["O", 0.9955, 0.9097, 0.718], ["O", 0.8555, 0.1659, 0.489], ["Ta", 0.2064, 0.5005, 0.4955], ["O", 0.8172, 0.6092, 0.62], ["O", 0.687, 0.2904, 0.6134], ["O", 0.031, 0.1774, 0.5428], ["Ta", 0.0487, 0.8643, 0.7764], ["Ta", 0.5373, 0.1328, 0.9098], ["Ta", 0.1138, 0.6308, 0.8383], ["O", 0.8064, 0.3643, 0.9724], ["N", 0.5875, 0.3466, 0.7325], ["O", 0.897, 0.3584, 0.4599], ["O", 0.5445, 0.0905, 0.8481], ["O", 0.8752, 0.3245, 0.7489], ["O", 0.7265, 0.8282, 0.7121], ["O", 0.6659, 0.5722, 0.5646], ["O", 0.9318, 0.5967, 0.9532], ["Ta", 0.3141, 0.7159, 0.5632], ["O", 0.7698, 0.9695, 0.9316], ["Ta", 0.3275, 0.0159, 0.7594], ["O", 0.138, 0.496, 0.8079], ["O", 0.2679, 0.0643, 0.7085], ["Ta", 0.2402, 0.667, 0.9255], ["O", 0.9623, 0.7131, 0.5705], ["N", 0.1671, 0.2881, 0.9511], ["O", 0.8905, 0.6278, 0.7002], ["O", 0.6472, 0.9407, 0.7808], ["Ta", 0.6932, 0.8222, 0.9019], ["O", 0.0223, 0.4393, 0.893], ["O", 0.4954, 0.8053, 0.6929], ["Ta", 0.4163, 0.4304, 0.8336], ["Ta", 0.8761, 0.7849, 0.708], ["O", 0.0417, 0.6271, 0.6388], ["N", 0.3609, 0.3551, 0.7848], ["O", 0.6138, 0.7939, 0.9472], ["O", 0.1285, 0.6033, 0.4622], ["O", 0.4841, 0.6958, 0.542], ["O", 0.5836, 0.857, 0.616], ["O", 0.1603, 0.1214, 0.6284], ["O", 0.2341, 0.4943, 0.9287], ["N", 0.1339, 0.2144, 0.8079], ["O", 0.7544, 0.8051, 0.577], ["Ta", 0.4867, 0.8396, 0.5092], ["N", 0.6069, 0.9519, 0.5268], ["Ta", 0.2463, 0.1533, 0.9291], ["O", 0.4297, 0.9013, 0.7592], ["O", 0.2701, 0.5698, 0.5417], ["O", 0.1318, 0.8877, 0.6547], ["O", 0.4282, 0.5814, 0.8132], ["O", 0.1813, 0.9176, 0.745], ["Ta", 0.8058, 0.6661, 0.5644], ["O", 0.1381, 0.9589, 0.4865], ["O", 0.2107, 0.0382, 0.5628], ["O", 0.8962, 0.4162, 0.6059], ["Ta", 0.5539, 0.2055, 0.5956], ["N", 0.8032, 0.0288, 0.5546], ["O", 0.9279, 0.1686, 0.6151], ["O", 0.5864, 0.7495, 0.8659], ["N", 0.1247, 0.0658, 0.9666], ["O", 0.4189, 0.2181, 0.6276], ["O", 0.3147, 0.4308, 0.4623], ["O", 0.1775, 0.7642, 0.5847], ["O", 0.4108, 0.3931, 0.9772], ["Ta", 0.4891, 0.1415, 0.5107], ["O", 0.3997, 0.2158, 0.9088], ["O", 0.009, 0.9371, 0.5901], ["O", 0.805, 0.4591, 0.8951], ["Ta", 0.45, 0.6639, 0.8611], ["Ta", 0.0505, 0.0879, 0.588], ["Ta", 0.451, 0.8323, 0.6408], ["Ta", 0.4985, 0.4905, 0.9444], ["O", 0.8186, 0.1136, 0.8359], ["O", 0.3744, 0.8741, 0.559], ["N", 0.0952, 0.1818, 0.4585], ["N", 0.5732, 0.7474, 0.4751], ["O", 0.7777, 0.2168, 0.6835], ["N", 0.6271, 0.1222, 0.4703], ["N", 0.771, 0.6611, 0.5064], ["O", 0.5821, 0.7054, 0.7678], ["Ta", 0.6706, 0.0536, 0.8187], ["Ta", 0.2676, 0.9504, 0.5156], ["O", 0.9161, 0.7785, 0.7647], ["N", 0.0953, 0.3945, 0.5047], ["N", 0.5903, 0.1345, 0.9642], ["O", 0.4277, 0.1395, 0.7604], ["O", 0.5014, 0.9715, 0.9084], ["O", 0.9803, 0.8571, 0.9562], ["Ta", 0.6089, 0.6117, 0.5143], ["O", 0.9549, 0.6158, 0.8436], ["O", 0.2699, 0.6336, 0.866], ["N", 0.4092, 0.9865, 0.4857], ["O", 0.9179, 0.8142, 0.6537], ["N", 0.4304, 0.1058, 0.5635], ["O", 0.6046, 0.569, 0.9749], ["Ta", 0.9172, 0.5344, 0.6522], ["Ta", 0.5219, 0.2686, 0.7739], ["Ta", 0.581, 0.8314, 0.7425], ["O", 0.7263, 0.9455, 0.8628], ["O", 0.2644, 0.0223, 0.812], ["Ta", 0.3558, 0.9187, 0.9245], ["O", 0.3807, 0.7745, 0.8987], ["Ta", 0.7421, 0.3391, 0.7153], ["O", 0.3689, 0.858, 0.9773], ["Ta", 0.0029, 0.26, 0.4936], ["Ta", 0.1594, 0.3747, 0.9018], ["O", 0.6846, 0.1934, 0.8936], ["O", 0.8276, 0.9221, 0.4711], ["Ta", 0.759, 0.0369, 0.5006], ["O", 0.3809, 0.7052, 0.615], ["Ta", 0.8394, 0.2919, 0.6323], ["O", 0.1349, 0.3552, 0.7387], ["N", 0.2321, 0.0102, 0.8949], ["N", 0.996, 0.0222, 0.8855], ["Ta", 0.6804, 0.9508, 0.5774], ["N", 0.3688, 0.9699, 0.6375], ["O", 0.7666, 0.443, 0.6755], ["O", 0.6031, 0.3707, 0.931], ["O", 0.1594, 0.2091, 0.8819]]}, "definitions": "The barrier for holes is the channel's valence edge less the insulator's, and that for electrons is the insulator's conduction edge less the channel's. By our own rule, the glass's valence edge passes over one filled level for every 20 anions, which in oxides usually puts it 0.2 to 0.7 eV under the highest, and with nitrogen can put it further. Its conduction edge passes over up to as many empty levels that are spread over fewer than ten atoms.", "run_times": ["r²SCAN and HSE06 on the channel's crystal in our DFT code (8 atoms): 28 s on 16 vCPUs (AMD EPYC).", "melt, quench and vibrations of the glass with PET-MAD, 6 runs (98 atoms): 875 to 1,927 s each on 4 vCPUs (AMD EPYC, Intel Xeon).", "r²SCAN relaxation of the glass in our DFT code, 6 runs (98 atoms): 231 to 606 s each on 16 vCPUs (AMD EPYC, Intel Xeon).", "levels of the glass in our DFT code, once with HSE06 and twice with dielectric-dependent PBE0, 6 runs (98 atoms): 158 to 317 s each on 16 vCPUs (AMD EPYC).", "melt and quench of the insulator on the channel with PET-MAD, 10 runs (236 atoms): 604 to 1,656 s each on 16 vCPUs (AMD EPYC, Intel Xeon).", "r²SCAN relaxation of the stack in our DFT code, 10 runs (236 atoms): 250 to 514 s each on 16 vCPUs (AMD EPYC, Intel Xeon)."]}